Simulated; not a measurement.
{"formula": "SrAgGa2Sn", "space_group": "Imm2", "property": "relaxed structure and formation energy", "method": {"name": "r²SCAN", "program": "dft", "known_error": "On alloys and other crystals with few anions or none in our tests, it missed measured formation enthalpies by 0.05 eV per atom and volumes by 1.5% on average. Its competing phases and elements may have used any of our builds. Put on one zero, their energies agreed within 0.13 meV per atom in nine of ten, but about one magnetic run in fifty ended in another state."}, "notes": ["A learned potential took the relaxation's first steps, and DFT finished it. No distortion of lower symmetry was looked for, except any that an order of spins or orbitals brings, so the crystal may be unstable against one.", "The values with spin–orbit coupling rest on a further run, with no atom moved. All the others leave it out.", "The hull is built from a list of measured and predicted phases of these elements, in the same method. Most of those were relaxed by a learned potential and then loosely by DFT, which in a few left the potential's cell as it was.", "In our tests the cohesive energies of 22 transition metals missed by 0.4 eV per atom on average, and a compound carries its elements' errors in proportion.", "The states at the Fermi level are averaged over about 0.1 eV.", "A label such as Ga1 counts that element's sites, in the structure's order.", "The formation energy is relative to fcc Sr (ferromagnetic in r²SCAN, unlike the real metal; the moments lower that metal by about 8 meV per Sr atom), fcc Ag, α-Ga and grey Sn.", "Our list of phases has no other structure of this formula, so none was compared.", "r²SCAN puts grey tin, the reference for Sn, about 0.1 eV per atom too far below white tin, the metal (against the real difference in Mehl et al., arXiv:2010.07168). So a metal's formation energy can be about 0.1 eV too high for each Sn atom, as our fit to measured intermetallics also finds, with a wide scatter. That changes its energy above the hull only where elemental Sn is a competing phase."], "values": {"formation_energy_eV_per_atom": -0.401, "energy_above_hull_meV_per_atom": 29, "cohesive_energy_eV_per_atom": 3.12, "band_gap_eV": 0.0, "states_at_fermi_level_per_eV_per_atom": 0.23, "unenhanced_sommerfeld_coefficient_mJ_per_K2_per_mol_of_atoms": 0.54, "density_g_per_cm3": 6.45, "volume_Å3_per_atom": 23.35, "magnetic_order": "none", "formation_energy_with_spin_orbit_eV_per_atom": -0.402, "band_gap_with_spin_orbit_eV": 0.0, "states_at_fermi_level_with_spin_orbit_per_eV_per_atom": 0.23, "dimensions_of_bonding": 3, "is_polar": true, "nearest_neighbours_Å": {"Ag–Ga": 2.63, "Ga–Ga": 2.64, "Ga–Sn": 2.7, "Sr–Ga": 3.45}, "neighbours": {"Sr": "8 Ga (4 at 3.45, 2 at 3.48 and 2 at 3.82 Å), 4 Sn at 3.48 Å and 4 Ag (2 at 3.53 and 2 at 3.77 Å)", "Ag": "6 Ga (2 at 2.63 and 4 at 3.19 Å), 2 Sn at 2.80 Å and 4 Sr (2 at 3.53 and 2 at 3.77 Å) [distorted cuboctahedron]", "Ga1": "2 Ag at 2.63 Å, 2 Ga at 2.64 Å, 1 Sn at 2.70 Å and 4 Sr at 3.45 Å", "Ga2": "2 Ga at 2.64 Å, 2 Sn at 2.80 Å, 4 Ag at 3.19 Å and 4 Sr (2 at 3.48 and 2 at 3.82 Å) [distorted cuboctahedron]", "Sn": "3 Ga (1 at 2.70 and 2 at 2.80 Å), 2 Ag at 2.80 Å and 4 Sr at 3.48 Å"}, "lowest_mixture_of_other_formulas": [{"formula": "SrGa4", "space_group": "I4/mmm", "share_of_atoms": 0.5, "formation_energy_eV_per_atom": -0.479, "structure_is_from": "the Materials Project"}, {"formula": "SrAg2Sn2", "space_group": "I4/mmm", "share_of_atoms": 0.5, "formation_energy_eV_per_atom": -0.381, "structure_is_from": "the Materials Project"}], "energy_above_that_mixture_meV_per_atom": 29}, "structure": {"cell": {"a": 4.488, "b": 4.546, "c": 11.443}, "sites": [["Sr", "2a", 0, 0, 0], ["Ag", "2b", 0, 0.5, 0.2356], ["Ga", "2a", 0, 0, 0.615], ["Ga", "2b", 0, 0.5, 0.7321], ["Sn", "2a", 0, 0, 0.3788]], "relaxed_in": "r²SCAN", "before_relaxation": {"source": "a calculated one from the Alexandria database", "space_group": "Imm2", "cell": {"a": 4.553, "b": 4.611, "c": 11.469}, "sites": [["Sr", "2a", 0, 0, 0], ["Ag", "2b", 0, 0.5, 0.2369], ["Ga", "2a", 0, 0, 0.6161], ["Ga", "2b", 0, 0.5, 0.7326], ["Sn", "2a", 0, 0, 0.38]]}}, "notes_on_the_results": {"notes": ["No moments survive from a start with parallel spins."]}, "run_times": {"relaxation_and_ground_state": ["The learned potential PET-MAD, first guess at the structure, which DFT may not use (5 atoms): 15 s on 4 vCPUs (AMD EPYC).", "r²SCAN single point, 4 runs (5 atoms): from 8 s (256 k-points, light settings) to 24 s (864 k-points) on 4 vCPUs (AMD EPYC), summing to 56 s.", "r²SCAN relaxation (5 atoms, 320 k-points, 5 steps): 21 s on 4 vCPUs (AMD EPYC).", "r²SCAN relaxation (5 atoms, 864 k-points, 4 steps): 11 s on 16 vCPUs (AMD EPYC).", "r²SCAN single point with band energies (5 atoms, 432 k-points, bands at 306 k-points): 39 s on 4 vCPUs (AMD EPYC).", "r²SCAN single point with density of states (5 atoms, 147 k-points, 1,176-point k-mesh for the density of states): 21 s on 4 vCPUs (AMD EPYC).", "r²SCAN+SOC single point with density of states (5 atoms, 147 k-points, 1,176-point k-mesh for the density of states): 19 s on 16 vCPUs (AMD EPYC).", "Together these used 18 vCPU-minutes."]}}